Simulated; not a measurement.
{"formula": "PdAgAu14", "space_group": "Amm2", "property": "relaxed structure and formation energy", "method": {"name": "r²SCAN", "program": "dft", "known_error": "On alloys and other crystals with few anions or none in our tests, it missed measured formation enthalpies by 0.05 eV per atom and volumes by 1.5% on average. Its competing phases and elements may have used any of our builds. Put on one zero, their energies agreed within 0.13 meV per atom in nine of ten, but about one magnetic run in fifty ended in another state."}, "notes": ["A learned potential took the relaxation's first steps, and DFT finished it. No distortion of lower symmetry was looked for, except any that an order of spins or orbitals brings, so the crystal may be unstable against one.", "The values with spin–orbit coupling rest on a further run, with no atom moved. All the others leave it out.", "The hull is built from a list of measured and predicted phases of these elements, in the same method. Most of those were relaxed by a learned potential and then loosely by DFT, which in a few left the potential's cell as it was.", "In our tests the cohesive energies of 22 transition metals missed by 0.4 eV per atom on average, and a compound carries its elements' errors in proportion.", "The states at the Fermi level are averaged over about 0.1 eV.", "A label such as Au1 counts that element's sites, in the structure's order.", "The formation energy is relative to fcc Pd (ferromagnetic in r²SCAN, unlike the real metal; the moments lower that metal by about 10 meV per Pd atom), fcc Ag and fcc Au.", "Our list of phases has no other structure of this formula, so none was compared."], "values": {"formation_energy_eV_per_atom": -0.029, "energy_above_hull_meV_per_atom": 11, "cohesive_energy_eV_per_atom": 3.46, "band_gap_eV": 0.0, "states_at_fermi_level_per_eV_per_atom": 0.37, "unenhanced_sommerfeld_coefficient_mJ_per_K2_per_mol_of_atoms": 0.88, "density_g_per_cm3": 17.77, "volume_Å3_per_atom": 17.36, "magnetic_order": "none", "formation_energy_with_spin_orbit_eV_per_atom": -0.029, "band_gap_with_spin_orbit_eV": 0.0, "states_at_fermi_level_with_spin_orbit_per_eV_per_atom": 0.39, "dimensions_of_bonding": 3, "is_polar": true, "nearest_neighbours_Å": {"Au–Au": 2.87, "Pd–Au": 2.87, "Ag–Au": 2.88}, "neighbours": {"Pd": "10 Au at 2.87 to 2.91 Å and 2 Ag at 2.91 Å [anticuboctahedron]", "Ag": "10 Au (4 at 2.88, 4 at 2.89 and 2 at 2.92 Å) and 2 Pd at 2.91 Å [anticuboctahedron]", "Au1, Au2 and Au6": "12 Au at 2.88 to 2.97 Å [anticuboctahedron]", "Au3": "11 Au at 2.87 to 2.97 Å and 1 Pd at 2.91 Å [cuboctahedron]", "Au4": "11 Au at 2.87 to 2.95 Å and 1 Ag at 2.92 Å [cuboctahedron]", "Au5": "2 Pd at 2.87 and 2.88 Å, 2 Ag at 2.88 Å and 8 Au (2 at 2.89, 3 at 2.91 and 3 at 2.92 Å) [anticuboctahedron]", "Au7": "10 Au at 2.87 to 2.96 Å, 1 Pd at 2.89 Å and 1 Ag at 2.89 Å [cuboctahedron]"}, "lowest_mixture_of_other_formulas": [{"formula": "AgAu8", "space_group": "I4/mmm", "share_of_atoms": 0.562, "formation_energy_eV_per_atom": -0.028, "structure_is_from": "Alexandria"}, {"formula": "PdAu5", "space_group": "Cmmm", "share_of_atoms": 0.25, "formation_energy_eV_per_atom": -0.064, "structure_is_from": "Alexandria"}, {"formula": "PdAu8", "space_group": "I4/mmm", "share_of_atoms": 0.188, "formation_energy_eV_per_atom": -0.044, "structure_is_from": "OQMD"}], "energy_above_that_mixture_meV_per_atom": 11}, "structure": {"cell": {"a": 9.597, "b": 5.827, "c": 9.933}, "sites": [["Pd", "2a", 0, 0, 0], ["Ag", "2a", 0, 0, 0.5005], ["Au", "2b", 0.5, 0, 0.3418], ["Au", "2b", 0.5, 0, 0.8419], ["Au", "4c", 0.2462, 0, 0.1702], ["Au", "4c", 0.2488, 0, 0.6704], ["Au", "4d", 0, 0.2493, 0.7504], ["Au", "4e", 0.5, 0.2497, 0.0919], ["Au", "8f", 0.2471, 0.2491, 0.9214]], "relaxed_in": "r²SCAN", "before_relaxation": {"source": "a calculated one from the Alexandria database", "space_group": "Amm2", "cell": {"a": 9.693, "b": 6.079, "c": 9.717}, "sites": [["Pd", "2a", 0, 0, 0], ["Ag", "2a", 0, 0, 0.4991], ["Au", "2b", 0.5, 0, 0.3556], ["Au", "2b", 0.5, 0, 0.8561], ["Au", "4c", 0.2453, 0, 0.1777], ["Au", "4c", 0.2486, 0, 0.6773], ["Au", "4d", 0, 0.2485, 0.7497], ["Au", "4e", 0.5, 0.2498, 0.1059], ["Au", "8f", 0.2467, 0.2486, 0.9284]]}}, "notes_on_the_results": {"notes": ["No lower state came from starting with parallel spins."]}, "run_times": {"relaxation_and_ground_state": ["The learned potential PET-MAD, first guess at the structure, which DFT may not use (16 atoms): 16 s on 4 vCPUs (AMD EPYC).", "r²SCAN single point, 2 runs (16 atoms): 43 s (32 k-points, spin-polarised) and 52 s (120 k-points, light settings) on 4 vCPUs (Intel Xeon).", "r²SCAN single point, 3 runs (16 atoms): from 10 s to 32 s (both of those: 120 k-points, spin-polarised, light settings) on 16 vCPUs, summing to 69 s.", "r²SCAN relaxation (16 atoms, 144 k-points, 9 steps): 20 s on 16 vCPUs (AMD EPYC).", "r²SCAN single point with band energies (16 atoms, 180 k-points, bands at 154 k-points): 64 s on 16 vCPUs (Intel Xeon).", "r²SCAN single point with density of states (16 atoms, 75 k-points, 600-point k-mesh for the density of states): 39 s on 16 vCPUs (Intel Xeon).", "r²SCAN+SOC single point with density of states (16 atoms, 75 k-points, 600-point k-mesh for the density of states): 2.3 min on 16 vCPUs (Intel Xeon).", "Together these used 96 vCPU-minutes."]}}